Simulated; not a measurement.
{"formula": "YSc5Ru4", "space_group": "P4/mmm", "property": "Mössbauer parameters", "of": {"nucleus": "99Ru"}, "method": {"name": "r²SCAN", "program": "dft", "known_error": "In our tests its isomer shifts missed 11 measured ones by 0.06 mm/s on average, of a range of 1.9."}, "notes": ["The parameters are for atoms at rest. Velocities are for the γ ray of 89.4 keV. The coupling is eQVzz, for the excited level's tabulated quadrupole moment Q of +231 mb (Stone, IAEA, INDC(NDS)-0833, 2021). A site's number counts its element's sites in the structure's order.", "The isomer shift is against Ru metal, from the density at the nucleus by a straight line that is fitted to the measured shifts of 11 sites. Four of those are complex ions, which we calculated in salts of our own choice. We haven't compared this nucleus's calculated couplings with measured ones."], "values": {"sites": {"Ru1": {"isomer_shift_mm_per_s": -0.06, "quadrupole_coupling_mm_per_s": 0.26, "Vzz_1e21_V_per_m2": 3.36, "asymmetry": 0, "Vzz_axis": "along c"}, "Ru2": {"isomer_shift_mm_per_s": -0.14, "quadrupole_coupling_mm_per_s": 0.0, "Vzz_1e21_V_per_m2": -0.038, "asymmetry": 0, "Vzz_axis": "along c"}}, "mean_isomer_shift_mm_per_s": -0.1}, "structure": {"cell": {"a": 3.227, "c": 18.047}, "sites": [["Y", "1a", 0, 0, 0], ["Sc", "1d", 0.5, 0.5, 0.5], ["Sc", "2h", 0.5, 0.5, 0.154], ["Sc", "2h", 0.5, 0.5, 0.3257], ["Ru", "2g", 0, 0, 0.2328], ["Ru", "2g", 0, 0, 0.4115]], "relaxed_in": "r²SCAN", "starting_structure": "a calculated one from the Alexandria database"}, "ground_state": {"method": "r²SCAN", "program": "dft", "energy_above_hull_meV_per_atom": 51, "magnetic_order": "none"}, "notes_on_the_results": {"notes": ["By Löwdin's projections, Ru1's d orbitals hold 7.61 electrons, and dxy + dx²−y² − (dxz + dyz)/2 − dz² is −0.03, with z along the axis of Vzz; Ru2's d orbitals hold 7.63 electrons, and dxy + dx²−y² − (dxz + dyz)/2 − dz² is −0.02, with z along the axis of Vzz. These counts move charge from anions to cations, so they compare only between sites with like neighbours, and to about 0.03 electron. A positive imbalance makes Vzz more positive, but uneven p orbitals, which aren't counted, often outweigh it."]}, "run_times": {"this_property": ["r²SCAN single point with electric field gradients, 2 runs (10 atoms): 13 s (1,024 k-points) and 16 s (2,028 k-points) on 16 vCPUs (AMD EPYC).", "r²SCAN single point (10 atoms, 484 k-points): 18 s on 4 vCPUs (AMD EPYC).", "Together these used 8.9 vCPU-minutes."]}}